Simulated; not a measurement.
{"material": "amorphous Si₅₉Al₃₆P₅ oxide", "family": "silicate glasses and oxynitrides", "design": {"base": "Si", "second": "Al", "second_percent": 36, "third": "P", "third_percent": 5, "fourth": null, "fourth_percent": 0, "nitrogen": 0}, "nominal_atomic_percent": {"Al": 12.65, "O": 64.85, "P": 1.76, "Si": 20.74}, "method": "One cell of this glass, which learned potentials quenched from the melt and DFT then relaxed. One cell's values scatter about the glass's. Springs kept the hot anions from pairing. So fast a quench leaves more disorder than a real glass has, and the composition may really crystallise or unmix. VASP then calculated the cells in r²SCAN+rVV10 at one k-point, without spin. A cell counts as relaxed if no force is over 0.15 eV/Å. A learned potential proposes how the ions follow a strain or a field, and directions in which it slides are pinned. That can leave one cell's modulus a fifth too high. The moduli are Voigt's averages, an upper bound. Neighbours are counted within 1.32 times the cation's usual distance to its three nearest anions, and their means are over the cations. The mean bond length averages each kind of bond's median. The formation energy is from the elements' crystals and molecules, whose runs had their own cutoff and k-meshes, with no correction. The electrons' responses are plain r²SCAN's. The spectrum is of independent electrons on a finer mesh, with the empty bands raised by HSE06's shift. Tauc's line is fitted where α is 30,000 to 200,000 per cm, and no gap is given where it ends well below the cells' lowest transitions. The index is at 633 nm, from ε∞ in a finite field, with that spectrum's dispersion.", "check_against_measurements": {"summary": "Against measurements on dense films and bulk glasses of oxides and oxynitrides, this method's mean error, and its root-mean-square error in a change, were: density 1% low and 5% (45 cases); Young's modulus 18% low and 21% (29 cases); index 1% high and 3% (34 cases); dielectric constant κ 3% low and 37% (76 cases); Tauc gap 13% low and 23% (31 cases, and 1 with no value). Over amorphous materials of all sorts, they were 1% high and 2% for 50 bond lengths, and 1% high and 13% for 53 coordination numbers. No formation energy or thermal conductivity was compared.", "properties": {"density": {"bar": "met", "least_change_taken_as_resolved": "12%"}, "Young's modulus": {"bar": "missed, with an error in a change of 21% (23% among films), against a bar of 11% and 64% for predicting no change", "least_change_taken_as_resolved": "26%"}, "refractive index": {"bar": "missed, with an error in a change of 4.1% among films, against a bar of 3.5% and 19% for predicting no change", "least_change_taken_as_resolved": "7%"}, "dielectric constant κ": {"bar": "missed, with an error in a change of 37% (45% among films), against a bar of 15% and 90% for predicting no change", "least_change_taken_as_resolved": "57%"}, "Tauc gap": {"bar": "missed, with an error in a change of 23%, against a bar of 9% and 39% for predicting no change", "least_change_taken_as_resolved": "26%"}, "mean bond length": {"bar": "missed, with an error in a change of 2.7% among films, against a bar of 2% and 22% for predicting no change", "least_change_taken_as_resolved": "4%"}, "mean coordination number": {"bar": "missed, with an error in a change of 13% (15% among films), against a bar of 10% and 69% for predicting no change", "least_change_taken_as_resolved": "17%"}}}, "atoms_in_the_cell": {"Al": 12, "O": 63, "P": 2, "Si": 20}, "density_g_per_cm3": 2.514, "youngs_modulus_gpa": 79.682, "mean_coordination": 4.088, "mean_bond_length_angstrom": 1.671, "formation_energy_ev_per_atom": -2.945, "static_dielectric_constant": 5.3, "refractive_index": 1.536, "tauc_gap_ev": 6.416, "bulk_modulus_gpa": 47.667, "shear_modulus_gpa": 32.619, "electronic_dielectric_constant": 2.331, "hse06_gap_between_levels_at_gamma_ev": 5.01, "failures": [], "structure_from_the_learned_potential": {"cubic_cell_side_angstrom": 10.905, "positions_angstrom": {"Al": [[5.461, 3.105, 3.397], [2.943, 8.172, 8.405], [3.904, 5.328, 10.332], [5.099, 1.098, 8.24], [5.343, 8.079, 9.734], [1.397, 6.415, 1.315], [9.034, 6.527, 5.346], [9.152, 6.57, 8.717], [8.494, 3.781, 3.333], [10.319, 1.218, 10.088], [9.573, 3.773, 9.334], [9.044, 0.578, 3.92]], "O": [[5.189, 10.661, 7.137], [9.394, 5.033, 4.262], [2.279, 10.338, 4.958], [7.758, 3.854, 6.234], [10.642, 0.461, 4.541], [6.235, 8.76, 5.697], [1.296, 3.489, 2.03], [5.103, 5.039, 0.773], [6.287, 8.495, 8.321], [1.997, 9.653, 8.08], [5.212, 2.621, 7.414], [8.026, 7.659, 4.416], [10.476, 3.021, 10.689], [7.551, 6.213, 1.527], [2.077, 5.345, 10.75], [10.744, 6.772, 5.254], [4.152, 6.836, 9.521], [10.607, 10.204, 7.09], [2.127, 10.243, 2.488], [9.168, 2.048, 8.836], [3.221, 1.854, 1.783], [1.293, 4.562, 4.758], [7.751, 1.298, 6.691], [6.642, 1.13, 9.132], [6.127, 8.001, 0.341], [5.32, 6.491, 2.971], [5.816, 5.158, 7.449], [8.315, 2.242, 4.333], [8.377, 6.194, 7.008], [3.871, 8.581, 3.731], [9.602, 3.166, 2.184], [0.673, 0.873, 9.038], [3.983, 9.232, 9.655], [8.482, 10.351, 8.289], [10.536, 5.331, 9.086], [4.595, 10.811, 0.712], [1.675, 6.929, 8.52], [1.389, 1.082, 6.6], [4.4, 0.155, 3.387], [3.597, 3.716, 3.644], [8.858, 0.227, 2.28], [8.468, 8.719, 1.196], [8.241, 6.96, 10.069], [8.705, 8.78, 6.362], [10.837, 9.608, 1.371], [8.117, 4.569, 8.812], [5.851, 2.523, 4.945], [3.883, 4.19, 9.029], [7.888, 10.261, 4.552], [0.421, 5.995, 2.676], [3.764, 0.972, 9.336], [3.515, 4.335, 6.338], [2.919, 6.947, 1.908], [3.256, 6.218, 4.477], [6.744, 4.305, 2.93], [0.379, 7.056, 0.038], [9.253, 0.021, 10.669], [1.834, 1.889, 4.099], [4.019, 8.203, 7.023], [2.071, 10.46, 10.859], [9.856, 8.175, 8.371], [0.447, 1.204, 1.135], [5.732, 1.982, 2.134]], "P": [[7.636, 8.928, 5.178], [9.449, 9.395, 7.602]], "Si": [[2.442, 2.704, 2.881], [1.243, 0.691, 5.041], [1.007, 6.191, 9.735], [3.589, 10.65, 10.321], [1.186, 10.579, 1.262], [7.38, 4.894, 7.403], [4.573, 0.908, 1.95], [7.639, 7.524, 0.521], [6.116, 5.579, 1.9], [7.953, 1.025, 8.294], [1.113, 10.902, 7.791], [4.554, 4.057, 7.604], [10.899, 2.771, 1.376], [7.261, 2.417, 5.653], [9.285, 10.096, 1.145], [2.908, 4.741, 4.937], [5.349, 9.073, 7.127], [0.154, 5.608, 4.181], [3.193, 10.017, 3.68], [3.826, 7.071, 3.213]]}}, "structure_relaxed_by_dft": {"cubic_cell_side_angstrom": 10.89, "positions_angstrom": {"Al": [[5.454, 3.093, 3.392], [2.942, 8.155, 8.382], [3.892, 5.316, 10.329], [5.096, 1.095, 8.231], [5.336, 8.054, 9.727], [1.394, 6.412, 1.306], [9.024, 6.529, 5.329], [9.126, 6.552, 8.703], [8.481, 3.776, 3.336], [10.306, 1.225, 10.094], [9.56, 3.768, 9.318], [9.022, 0.588, 3.911]], "O": [[5.193, 10.644, 7.131], [9.382, 5.029, 4.258], [2.271, 10.327, 4.963], [7.731, 3.86, 6.203], [10.618, 0.478, 4.539], [6.245, 8.751, 5.696], [1.308, 3.491, 2.022], [5.084, 5.017, 0.784], [6.283, 8.469, 8.314], [2.013, 9.647, 8.074], [5.222, 2.623, 7.414], [8.022, 7.659, 4.396], [10.456, 3.033, 10.675], [7.548, 6.188, 1.53], [2.064, 5.338, 10.736], [10.736, 6.774, 5.248], [4.143, 6.818, 9.509], [10.608, 10.175, 7.092], [2.118, 10.242, 2.495], [9.153, 2.046, 8.837], [3.222, 1.845, 1.774], [1.285, 4.544, 4.758], [7.742, 1.304, 6.694], [6.627, 1.114, 9.135], [6.108, 7.974, 0.354], [5.32, 6.486, 2.972], [5.796, 5.165, 7.432], [8.3, 2.239, 4.328], [8.36, 6.198, 6.987], [3.869, 8.574, 3.729], [9.597, 3.167, 2.191], [0.67, 0.869, 9.041], [3.987, 9.212, 9.631], [8.474, 10.334, 8.265], [10.513, 5.329, 9.077], [4.594, 10.789, 0.702], [1.673, 6.918, 8.495], [1.383, 1.096, 6.602], [4.395, 0.161, 3.384], [3.599, 3.708, 3.636], [8.839, 0.24, 2.27], [8.448, 8.702, 1.202], [8.213, 6.934, 10.056], [8.718, 8.778, 6.337], [10.813, 9.594, 1.377], [8.11, 4.566, 8.784], [5.828, 2.502, 4.937], [3.868, 4.179, 9.024], [7.877, 10.256, 4.546], [0.431, 5.982, 2.67], [3.75, 0.965, 9.312], [3.512, 4.321, 6.327], [2.917, 6.95, 1.895], [3.245, 6.202, 4.456], [6.733, 4.295, 2.937], [0.38, 7.065, 0.032], [9.238, 0.014, 10.643], [1.839, 1.886, 4.094], [4.02, 8.179, 6.999], [2.072, 10.423, 10.849], [9.825, 8.159, 8.369], [0.446, 1.206, 1.115], [5.736, 1.979, 2.122]], "P": [[7.637, 8.922, 5.165], [9.441, 9.377, 7.593]], "Si": [[2.446, 2.698, 2.872], [1.235, 0.698, 5.042], [1.001, 6.187, 9.714], [3.583, 10.626, 10.3], [1.18, 10.562, 1.261], [7.362, 4.895, 7.378], [4.579, 0.902, 1.939], [7.625, 7.502, 0.529], [6.109, 5.561, 1.905], [7.941, 1.021, 8.295], [1.12, 0.002, 7.793], [4.545, 4.054, 7.599], [0.0, 2.78, 1.372], [7.242, 2.41, 5.645], [9.261, 10.082, 1.142], [2.901, 4.728, 4.927], [5.348, 9.053, 7.116], [0.154, 5.603, 4.176], [3.187, 10.008, 3.684], [3.824, 7.066, 3.203]]}}, "run_times": ["melt and quench on the learned potential PET-MAD-S 1.6 (with VASP's single points, to correct its pressure), 6 runs (97 to 99 atoms): 5,275 to 6,835 s each on 4 vCPUs (AMD EPYC).", "r²SCAN+rVV10 relaxation in VASP, 6 runs (97 to 99 atoms): 232 to 835 s each on 16 vCPUs (AMD EPYC, Intel Xeon).", "r²SCAN response to a field in VASP, 4 runs (97 to 99 atoms): 688 to 1,645 s each on 16 vCPUs (AMD EPYC).", "r²SCAN+rVV10 force constants in VASP, 4 runs (97 to 99 atoms): 328 to 751 s each on 16 vCPUs (AMD EPYC, Intel Xeon).", "r²SCAN+rVV10 elastic constants in VASP, 6 runs (97 to 99 atoms): 708 to 1,402 s each on 16 vCPUs (AMD EPYC, Intel Xeon).", "HSE06 levels in VASP, 4 runs (97 to 99 atoms): 106 to 217 s each on 16 vCPUs (AMD EPYC, Intel Xeon).", "r²SCAN optical spectrum in VASP, 4 runs (97 to 99 atoms): 352 to 527 s each on 16 vCPUs (AMD EPYC, Intel Xeon).", "r²SCAN response to a field in VASP (again, by damped steps, as the Born charges had missed their sum rule) (97 atoms): 1,147 s on 16 vCPUs (Intel Xeon)."]}